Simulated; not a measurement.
{"formula": "La2Rh2Ag", "space_group": "Immm", "property": "Bader charges", "method": {"name": "r²SCAN, with Bader's analysis of the density", "program": "our DFT code", "known_error": "In our tests on over 100 crystals, our DFT code's and VASP's mean charges of an element differed by 0.01 e in the median, and by about 0.3 e at most, in perchlorates, where our DFT code's match a calculation with all the electrons."}, "notes": ["A Bader charge is not an oxidation state: in a salt it's usually smaller, and in an alloy it also counts how the atoms share the space.", "Our own script averages the atoms' charges, and gives any maximum of the density on a bond between two like atoms of a non-metal or metalloid to those atoms.", "Electrons between the atoms, as in an electride, count as an atom's unless the density has a maximum there."], "structure": {"cell": {"a": 4.601, "b": 5.934, "c": 8.223}, "sites": [["La", "4i", 0, 0, 0.2938], ["Rh", "4g", 0, 0.2647, 0], ["Ag", "2b", 0, 0.5, 0.5]], "relaxed_in": "r²SCAN", "starting_structure": "a calculated one from the Alexandria database"}, "values": {"mean_charges_e": {"La": 1.36, "Rh": -1.1, "Ag": -0.52}, "mean_basin_volumes_Å3": {"La": 21.9, "Rh": 23.1, "Ag": 22.2}}, "ground_state": {"method": "r²SCAN", "program": "our DFT code", "energy_above_hull_meV_per_atom": 40, "magnetic_order": "none"}, "run_times": {"this_property": ["Our DFT code, r²SCAN single point with Bader charges (5 atoms, 756 k-points): 25 s on 4 vCPUs (Intel Xeon)."]}}